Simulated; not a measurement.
{"formula": "Mn2FeSi", "space_group": "Pmmm", "property": "Bader charges", "method": {"name": "r²SCAN, with Bader's analysis of the density", "program": "our DFT code", "known_error": "In our tests on over 100 crystals, our DFT code's and VASP's mean charges of an element differed by 0.01 e in the median, and by about 0.3 e at most, in perchlorates, where our DFT code's match a calculation with all the electrons."}, "notes": ["A Bader charge is not an oxidation state: in a salt it's usually smaller, and in an alloy it also counts how the atoms share the space.", "Our own script averages the atoms' charges, and gives any maximum of the density on a bond between two like atoms of a non-metal or metalloid to those atoms.", "Electrons between the atoms, as in an electride, count as an atom's unless the density has a maximum there.", "The remaining notes are on the crystal's structure and ground state.", "r²SCAN puts the magnetic metals Cr, Fe and Co too low in energy beside many of their compounds, so one that has been made can seem unstable, most of all where that element is among its competing phases.", "r²SCAN can give a metal moments that are too large, or that the real one lacks, and can choose the wrong order.", "r²SCAN's large moments on Mn made several metals' volumes over 5% too large in our tests."], "caution": "The crystal's structure or ground state is in some doubt; see the notes after the results.", "values": {"mean_charges_e": {"Mn": 0.32, "Fe": -0.08, "Si": -0.56}, "mean_basin_volumes_Å3": {"Mn": 11.0, "Fe": 11.8, "Si": 14.7}}, "structure": {"cell": {"a": 3.627, "b": 3.794, "c": 3.528}, "sites": [["Mn", "1a", 0, 0, 0], ["Mn", "1f", 0.5, 0.5, 0], ["Fe", "1d", 0.5, 0, 0.5], ["Si", "1g", 0, 0.5, 0.5]], "relaxed_in": "r²SCAN", "starting_structure": "a calculated one from the Alexandria database"}, "ground_state": {"method": "r²SCAN", "program": "our DFT code", "energy_above_hull_meV_per_atom": 52, "magnetic_order": "antiferromagnetic"}, "notes_on_the_results": {"notes": ["The remaining notes are on the crystal's structure and ground state.", "The crystal's relaxation moved far from the starting structure.", "In its magnetic order, a distortion shifts atoms by up to 0.07 Å, which is averaged out in the structure that is given."]}, "run_times": {"this_property": ["Our DFT code, r²SCAN single point with Bader charges (8 atoms, 2,304 k-points, spin-polarised): 53 s on 16 vCPUs (AMD EPYC)."]}}